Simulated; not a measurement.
{"formula": "K2RuONBr5", "space_group": "Pnma", "property": "Bader charges", "method": {"name": "r²SCAN+rVV10, with Bader's analysis of the density", "program": "our DFT code", "known_error": "In our tests on over 100 crystals, our DFT code's and VASP's mean charges of an element differed by 0.01 e in the median, and by about 0.3 e at most, in perchlorates, where our DFT code's match a calculation with all the electrons."}, "notes": ["A Bader charge is not an oxidation state: in a salt it's usually smaller, and in an alloy it also counts how the atoms share the space.", "Our own script averages the atoms' charges, and gives any maximum of the density on a bond between two like atoms of a non-metal or metalloid to those atoms.", "The remaining notes are on the crystal's structure and ground state.", "The gap of a halide in r²SCAN+rVV10 is typically 25 to 35% too narrow, by our tests."], "structure": {"cell": {"a": 13.633, "b": 10.778, "c": 7.199}, "sites": [["K", "8d", 0.1424, 0.0014, 0.1532], ["Ru", "4c", 0.1081, 0.25, 0.6779], ["O", "4c", 0.4587, 0.25, 0.1006], ["N", "4c", 0.0137, 0.25, 0.5193], ["Br", "4c", 0.0018, 0.25, 0.9664], ["Br", "4c", 0.2255, 0.25, 0.4036], ["Br", "4c", 0.2573, 0.25, 0.8861], ["Br", "8d", 0.1114, 0.0152, 0.6862]], "relaxed_in": "r²SCAN+rVV10", "starting_structure": "a calculated one from the Materials Project"}, "values": {"mean_charges_e": {"K": 0.87, "Ru": 1.15, "O": -0.38, "N": 0.2, "Br": -0.54}, "mean_basin_volumes_Å3": {"K": 22.4, "Ru": 13.6, "O": 14.6, "N": 10.9, "Br": 36.1}}, "ground_state": {"method": "r²SCAN+rVV10", "program": "our DFT code", "energy_above_hull_meV_per_atom": 7, "magnetic_order": "none"}, "run_times": {"this_property": ["Our DFT code, r²SCAN+rVV10 single point with Bader charges (40 atoms, 54 k-points): 44 s on 16 vCPUs (AMD EPYC)."]}}